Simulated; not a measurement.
{"formula": "Cr4GeSe8", "space_group": "F-43m", "property": "band gap", "method": {"name": "HSE06, without phonons or spin–orbit coupling", "program": "dft", "known_error": "In our tests HSE06 left no gap in two magnets that are measured to have one of about 1 eV or more."}, "notes": ["The calculation keeps the crystal's symmetry, so it could miss a gap that needs orbitals or charges to order, or atoms to pair.", "The remaining notes are on the crystal's structure and ground state.", "r²SCAN can give a metal moments that are too large, or that the real one lacks, and can choose the wrong order."], "caution": "The crystal's structure or ground state is in some doubt; see the notes after the results.", "structure": {"cell": {"a": 10.492}, "sites": [["Cr", "16e", 0.383, 0.383, 0.383], ["Ge", "4a", 0, 0, 0], ["Se", "16e", 0.134, 0.134, 0.134], ["Se", "16e", 0.6178, 0.6178, 0.6178]], "relaxed_in": "r²SCAN", "starting_structure": "a calculated one, made by putting other elements into a structure from the Materials Project or the Crystallography Open Database and relaxing it with the learned potential PET-OMat"}, "values": {"band_gap_eV": 0.0}, "ground_state": {"method": "r²SCAN", "program": "dft", "energy_above_hull_meV_per_atom": 14, "band_gap_eV": 0.0, "magnetic_order": "antiferromagnetic", "kind_of_order_is_decided_in_this_method": false}, "notes_on_the_results": {"notes": ["The bands touch, cross or nearly do, so any gap is under 0.05 eV.", "The band edges aren't followed once the gap has closed, so how far the bands overlap or have crossed is unknown.", "The remaining notes are on the crystal's structure and ground state.", "The magnetic order is undecided, since the lowest states are too close to rank with confidence.", "In its magnetic order, a distortion strains the crystal by up to 0.3%, which is averaged out in the structure that is given.", "The ground state's bands, in r²SCAN, touch or overlap only slightly, and that functional can close a real gap."]}, "run_times": {"this_property": ["HSE06 single point with band energies, 2 runs (26 atoms, 3×3×3 k-mesh, bands at 6 k-points, spin-polarised): 11 min each on 32 vCPUs (AMD EPYC).", "PBEsol+U single point, 6 runs (26 atoms, 4 k-points, spin-polarised): 15 to 33 s each on 4 vCPUs (AMD EPYC), summing to 2.2 min.", "PBEsol+U search for the lowest filling of the orbitals (26 atoms, 4 k-points, spin-polarised, light settings): 14 s on 4 vCPUs (AMD EPYC).", "Together these used 12 vCPU-hours."]}}